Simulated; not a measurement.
{"material": "amorphous SiO₂/largely crystalline HfO₂ with an oxide layer of 75% Ba and 25% Y", "family": "dipole layers between amorphous silica and largely crystalline hafnia", "design": {"dopant": "Ba", "codopant": "Y", "share": 25}, "added_cations_1e14_per_cm2": {"Ba": 5.44, "Y": 1.81}, "method": "Learned potentials made this structure. NEP89 quenched the two films, and PET-MAD relaxed them, and then, with every mass set to 25 u, melted the middle of the stack at 5000 K, held it at 3200 K for 4.5 ps, cooled it to 1400 K in 9 ps and then to 100 K, and relaxed it. r²SCAN at 500 eV (PAW, Γ point, dipole correction) then relaxed it for up to 12 steps, towards 0.12 eV/Å. Atoms tagged 0 stayed where the potentials put them, and those tagged 2 moved as one body. The undoped stacks' and crystalline oxides' values were calculated beforehand in the DFT code, with the same PAW files. A threshold shift is the vacuum step of a blank, which is the same stack with a layer of HfO₂, less this stack's.", "check_against_measurements": "This method missed its check: for six elements, differences between mean shifts were 0.32 V off, where 0.25 was allowed and predicting no change gives 0.44. That supports a large change's direction, and not its size. The other quantities are unchecked. No measured shift was compared for Ba. Measured with Y alone, in other stacks: −0.14 V for 0.1 nm of its oxide, and −0.22 V for 0.7 nm (Zheng et al., IEEE Transactions on Electron Devices, 2022).", "limits": "There is no silicon channel, gate metal or fixed charge, and the layer was put at the interface by hand. The potentials have no explicit long-range electrostatics. PET-MAD's energies favour large dipoles more than r²SCAN's do, so it probably exaggerates differences between layers. The slab's free faces can set its gap. The melt's height is fixed by an assumed volume for each oxide, which the added thickness mostly repeats.", "note": "This is one small glass. Its step scatters from glass to glass by 0.6 to 1.2 V, depending on the layer, so only the mean of many is a prediction. A state's shares are as the DFT code divides it among the atoms, and another division would give other shares.", "zero_of_the_shifts": "The blank only adds HfO₂ to HfO₂, which should shift nothing, yet its vacuum step lies 0.26 ± 0.05 V from that of the stack with no layer, for an unknown cause. So the zero of these shifts is unsure by about that much, and those from the blank were mostly more negative than the measured ones.", "threshold_shift_of_all_cells_V": {"mean": -1.22, "standard_error": 0.086, "cells": 128, "mean_from_the_stack_with_no_layer": -0.955}, "r2SCAN": {"vacuum_step_hafnia_less_silica_eV": -0.672, "slab_gap_eV": 4.264, "highest_filled_state_shares": {"Si": 0.04, "O": 0.95, "Hf": 0.0, "Ba": 0.01, "Y": 0.0}, "lowest_empty_state_shares": {"Si": 0.0, "O": 0.39, "Hf": 0.61, "Ba": 0.0, "Y": 0.0}, "threshold_shift_V": -0.732, "largest_force_left_eV_per_angstrom": 0.28, "dopants": {"Ba": {"effective_coordination_number": 5.63, "oxygen_bond_angstrom": 2.716, "share_of_its_oxygens_on_Si": 0.57, "share_of_its_oxygens_on_Hf": 0.5}, "Y": {"effective_coordination_number": 5.51, "oxygen_bond_angstrom": 2.253, "share_of_its_oxygens_on_Si": 0.42, "share_of_its_oxygens_on_Hf": 0.58}}, "Si_O_Si_bridges": 41, "oxygens_on_one_Si": 14, "O_O_bonds": 0}, "structure_from_the_learned_potentials": {"cell_angstrom": [10.5, 10.5, 29.0], "elements": "Si O Si O O Si Si O Si O O O O Si O Si O O O O Si O Si O O Si Si Si O O O O Si O O Si O O O Si O O O Si O Si O O O O O O O Si Si O O O O O O O Si Si Si O Si O O Si O O O Hf O O O Hf Hf O Hf O O O O O O O O O O Hf O O O Hf O O O Hf O O O O O Hf O O O Hf O Hf O Hf Hf O Hf O O O O O Hf Hf O Hf Hf O O O Hf O Hf Hf O O Hf O O O Hf O Hf Hf O O O Ba O Ba Y Ba O O Ba O O Y Ba Ba O", "tags": "00001100011011111111101000011110101011010100110101001100111000000000110012211121221212212221111111212211222122122122121112221111221221122122211111111111111111111", "positions_angstrom": [[4.75, 7.036, 8.386], [2.42, 5.132, 5.64], [0.911, 1.338, 5.905], [9.968, 1.146, 5.136], [9.184, 8.668, 12.727], [7.334, 5.587, 9.105], [4.015, 5.354, 6.018], [6.361, 6.863, 8.596], [9.177, 10.267, 5.569], [10.173, 7.641, 9.484], [6.055, 10.181, 11.75], [8.077, 5.046, 7.739], [1.308, 8.516, 13.338], [3.316, 2.156, 9.956], [6.597, 4.233, 9.706], [1.575, 3.403, 11.772], [2.01, 1.21, 9.704], [1.34, 4.457, 10.507], [3.466, 3.705, 9.443], [1.684, 9.177, 9.29], [2.184, 4.742, 9.09], [4.184, 5.686, 7.627], [1.006, 10.486, 10.019], [8.884, 2.545, 7.851], [4.571, 6.675, 5.23], [6.017, 2.934, 5.993], [1.333, 4.062, 6.234], [6.792, 0.958, 11.185], [9.092, 2.372, 13.998], [5.751, 4.88, 12.117], [4.526, 1.236, 9.331], [9.097, 10.41, 7.209], [4.249, 9.113, 16.371], [2.568, 8.235, 5.249], [8.346, 1.163, 11.728], [8.727, 3.839, 6.878], [1.725, 4.228, 13.129], [7.019, 0.899, 9.515], [7.56, 3.459, 5.789], [0.092, 9.47, 12.923], [10.188, 4.301, 6.241], [8.22, 3.771, 11.907], [1.618, 2.688, 5.399], [0.97, 7.788, 8.602], [1.834, 6.329, 8.763], [9.099, 2.457, 12.364], [4.386, 8.223, 7.326], [0.696, 10.259, 11.594], [6.209, 0.022, 7.245], [9.994, 0.467, 9.518], [0.701, 8.116, 7.067], [10.209, 9.089, 5.049], [0.128, 2.627, 11.852], [8.996, 0.945, 14.842], [6.171, 10.5, 5.615], [0.667, 1.459, 7.505], [8.125, 6.18, 10.341], [6.051, 2.377, 11.542], [4.183, 7.328, 9.837], [5.818, 1.536, 5.154], [7.659, 10.104, 5.039], [1.819, 3.884, 7.756], [4.148, 8.184, 5.703], [5.887, 1.155, 8.355], [1.2, 8.951, 5.763], [4.926, 4.071, 5.601], [9.696, 1.158, 8.095], [5.078, 9.391, 5.114], [2.924, 2.47, 11.57], [6.665, 3.888, 11.283], [1.77, 10.483, 5.775], [5.759, 2.565, 7.564], [5.429, 8.948, 15.289], [4.375, 2.52, 23.536], [0.375, 9.524, 21.948], [3.215, 7.828, 16.496], [0.591, 6.2, 14.887], [5.717, 9.515, 19.761], [7.041, 7.77, 22.434], [2.678, 4.278, 16.29], [4.378, 6.019, 23.535], [3.232, 0.771, 23.958], [6.509, 2.119, 17.972], [5.674, 7.769, 23.906], [1.476, 6.229, 18.19], [0.377, 6.022, 21.948], [5.626, 9.523, 21.95], [8.634, 8.054, 16.463], [0.422, 4.27, 23.903], [8.151, 2.52, 22.145], [8.154, 6.02, 22.143], [2.501, 4.29, 18.236], [7.275, 6.504, 14.1], [1.621, 0.822, 20.319], [4.429, 7.866, 20.091], [2.246, 5.334, 14.703], [9.742, 8.093, 19.49], [9.784, 0.451, 19.378], [8.482, 4.27, 23.956], [0.207, 6.192, 19.742], [5.623, 2.521, 21.949], [3.234, 7.771, 23.957], [1.379, 2.499, 18.154], [1.661, 7.712, 20.326], [0.372, 2.519, 21.945], [9.627, 2.519, 23.533], [3.231, 4.271, 23.961], [10.24, 0.013, 14.221], [5.673, 4.269, 23.905], [9.63, 9.519, 23.536], [6.415, 4.262, 20.228], [9.626, 6.019, 23.533], [0.425, 0.771, 23.905], [5.632, 6.119, 19.791], [1.79, 4.27, 22.432], [2.904, 9.521, 22.146], [5.682, 5.42, 13.99], [5.626, 6.02, 21.948], [3.912, 2.973, 18.819], [9.132, 5.812, 18.672], [1.193, 4.3, 20.108], [8.484, 0.772, 23.96], [4.377, 9.521, 23.535], [7.04, 0.77, 22.435], [5.926, 3.842, 15.043], [0.57, 9.533, 19.883], [8.097, 7.629, 18.318], [4.629, 9.124, 17.991], [2.901, 2.521, 22.147], [2.904, 6.019, 22.146], [5.605, 2.394, 19.752], [5.674, 0.772, 23.907], [1.79, 0.77, 22.431], [3.05, 7.646, 18.626], [8.996, 2.791, 18.93], [8.152, 9.521, 22.152], [1.792, 7.77, 22.432], [4.48, 0.617, 19.801], [8.483, 7.768, 23.96], [0.424, 7.772, 23.904], [7.04, 4.27, 22.432], [6.97, 0.816, 20.291], [8.141, 0.984, 18.303], [0.214, 2.374, 19.755], [3.543, 0.092, 16.2], [3.89, 5.71, 18.844], [9.062, 1.164, 16.447], [0.714, 8.477, 15.964], [1.83, 9.395, 18.341], [9.858, 6.16, 12.269], [2.963, 0.886, 18.288], [5.271, 1.437, 14.556], [7.284, 9.59, 18.373], [7.575, 0.271, 14.527], [3.711, 8.338, 11.956], [6.552, 6.363, 18.037], [6.96, 7.734, 20.279], [7.524, 8.549, 14.684], [7.87, 4.264, 16.973], [8.052, 8.716, 9.985], [3.866, 6.271, 13.959]]}, "structure_after_r2SCAN": {"cell_angstrom": [10.5, 10.5, 29.0], "elements": "Si O Si O O Si Si O Si O O O O Si O Si O O O O Si O Si O O Si Si Si O O O O Si O O Si O O O Si O O O Si O Si O O O O O O O Si Si O O O O O O O Si Si Si O Si O O Si O O O Hf O O O Hf Hf O Hf O O O O O O O O O O Hf O O O Hf O O O Hf O O O O O Hf O O O Hf O Hf O Hf Hf O Hf O O O O O Hf Hf O Hf Hf O O O Hf O Hf Hf O O Hf O O O Hf O Hf Hf O O O Ba O Ba Y Ba O O Ba O O Y Ba Ba O", "tags": "00001100011011111111101000011110101011010100110101001100111000000000110012211121221212212221111111212211222122122122121112221111221221122122211111111111111111111", "positions_angstrom": [[4.75, 7.036, 8.386], [2.42, 5.132, 5.64], [0.911, 1.338, 5.905], [9.968, 1.146, 5.136], [9.348, 8.964, 12.239], [7.318, 5.577, 9.094], [4.015, 5.354, 6.018], [6.361, 6.863, 8.596], [9.177, 10.267, 5.569], [10.262, 7.628, 9.583], [6.549, 10.068, 11.71], [8.077, 5.046, 7.739], [1.331, 8.436, 13.065], [3.386, 2.225, 9.846], [6.562, 4.263, 9.742], [1.698, 3.526, 11.614], [2.108, 1.3, 9.479], [1.553, 4.642, 10.417], [3.599, 3.744, 9.298], [1.724, 9.214, 9.144], [2.334, 4.831, 8.977], [4.184, 5.686, 7.627], [1.151, 10.563, 9.856], [8.884, 2.545, 7.851], [4.571, 6.675, 5.23], [6.017, 2.934, 5.993], [1.333, 4.062, 6.234], [7.04, 0.966, 11.137], [9.504, 2.601, 13.788], [5.757, 4.713, 12.264], [4.594, 1.217, 9.366], [9.097, 10.41, 7.209], [4.634, 9.49, 15.792], [2.568, 8.235, 5.249], [8.579, 1.297, 11.6], [8.727, 3.839, 6.878], [1.779, 4.309, 12.99], [7.099, 0.93, 9.452], [7.56, 3.459, 5.789], [0.291, 9.575, 12.619], [10.188, 4.301, 6.241], [8.294, 3.872, 11.817], [1.618, 2.688, 5.399], [0.97, 7.788, 8.602], [1.893, 6.386, 8.613], [9.294, 2.628, 12.168], [4.386, 8.223, 7.326], [1.117, 10.404, 11.463], [6.209, 0.022, 7.245], [10.072, 0.449, 9.495], [0.701, 8.116, 7.067], [10.209, 9.089, 5.049], [0.25, 2.778, 11.506], [9.403, 1.162, 14.606], [6.171, 10.5, 5.615], [0.667, 1.459, 7.505], [8.164, 6.202, 10.256], [6.202, 2.308, 11.548], [4.181, 7.32, 9.832], [5.818, 1.536, 5.154], [7.659, 10.104, 5.039], [1.819, 3.884, 7.756], [4.148, 8.184, 5.703], [5.887, 1.155, 8.355], [1.2, 8.951, 5.763], [4.926, 4.071, 5.601], [9.696, 1.158, 8.095], [5.078, 9.391, 5.114], [2.995, 2.535, 11.431], [6.7, 3.87, 11.308], [1.77, 10.483, 5.775], [5.759, 2.565, 7.564], [5.614, 9.122, 14.571], [4.91, 2.975, 22.954], [0.91, 9.979, 21.366], [3.536, 8.275, 15.982], [0.67, 6.199, 14.885], [6.205, 9.942, 19.174], [7.576, 8.225, 21.851], [3.267, 4.598, 15.77], [4.912, 6.474, 22.953], [3.767, 1.226, 23.376], [7.058, 2.554, 17.37], [6.209, 8.224, 23.324], [1.981, 6.634, 17.624], [0.912, 6.477, 21.366], [6.16, 9.978, 21.368], [8.821, 8.351, 15.748], [0.957, 4.725, 23.321], [8.686, 2.975, 21.562], [8.688, 6.476, 21.561], [3.03, 4.72, 17.717], [7.372, 7.014, 13.248], [2.163, 1.28, 19.729], [4.942, 8.319, 19.539], [2.391, 5.591, 14.354], [10.376, 8.615, 18.51], [10.234, 0.952, 19.077], [9.016, 4.726, 23.374], [0.719, 6.657, 19.168], [6.157, 2.977, 21.367], [3.768, 8.226, 23.375], [1.881, 2.961, 17.605], [2.142, 8.175, 19.756], [0.907, 2.974, 21.363], [10.162, 2.974, 22.95], [3.766, 4.726, 23.378], [10.48, 0.12, 13.895], [6.208, 4.724, 23.323], [10.164, 9.975, 22.954], [6.939, 4.703, 19.666], [10.161, 6.474, 22.951], [0.96, 1.227, 23.323], [6.164, 6.549, 19.211], [2.325, 4.726, 21.85], [3.438, 9.976, 21.564], [5.857, 5.959, 13.795], [6.16, 6.475, 21.366], [4.451, 3.407, 18.216], [9.582, 6.296, 18.23], [1.721, 4.768, 19.548], [9.018, 1.228, 23.378], [4.912, 9.976, 22.952], [7.575, 1.226, 21.852], [6.504, 4.671, 15.048], [1.07, 10.002, 19.306], [8.517, 8.098, 17.674], [5.169, 9.441, 17.367], [3.435, 2.976, 21.565], [3.439, 6.475, 21.564], [6.139, 2.859, 19.151], [6.208, 1.227, 23.325], [2.324, 1.225, 21.849], [3.555, 8.079, 18.084], [9.546, 3.27, 18.346], [8.687, 9.976, 21.57], [2.327, 8.226, 21.85], [5.019, 1.056, 19.162], [9.018, 8.223, 23.377], [0.959, 8.227, 23.322], [7.574, 4.726, 21.85], [7.478, 1.291, 19.724], [8.663, 1.431, 17.871], [0.731, 2.839, 19.217], [4.056, 0.521, 15.683], [4.393, 6.152, 18.32], [9.774, 1.342, 16.153], [0.934, 8.654, 15.695], [2.362, 9.866, 17.806], [9.929, 6.341, 12.037], [3.43, 1.334, 17.735], [5.8, 2.283, 14.724], [7.786, 10.045, 17.826], [7.873, 0.708, 14.443], [3.817, 8.672, 11.893], [7.04, 6.771, 17.468], [7.493, 8.184, 19.694], [7.708, 9.045, 13.909], [8.779, 4.83, 16.299], [8.055, 8.713, 9.768], [3.924, 6.6, 13.543]]}, "run_times": ["melt and quench of 2 cells with the learned potential PET-MAD, 64 runs (161 atoms): 1,936 to 6,638 s each on 4 vCPUs (AMD EPYC, Intel Xeon).", "r²SCAN relaxation, 128 runs (161 atoms): 107 to 960 s each on 16 vCPUs (AMD EPYC, Intel Xeon).", "HSE06 single point, 4 runs (161 atoms): 423 to 945 s each on 16 vCPUs (AMD EPYC, Intel Xeon)."]}